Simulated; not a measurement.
{"formula": "MgGa4O7", "space_group": "C2/c", "property": "point defect", "of": {"defect": "Mg on Ga's site", "site": ["Ga", "8f", 0.1212, 0.4359, 0.7133]}, "method": {"name": "r²SCAN supercell at one k-point, searched from several starting structures in PBEsol, relaxed in VASP, given its energies by single points in our DFT code, corrected for its size, and set against HSE06's band edges", "program": "VASP 6.6.1 for the supercells' structures, with our DFT code for their energies, our DFT code for the band edges and the permittivity, and pydefect 0.10.1 for the correction", "known_error": "This sort of defect wasn't checked systematically, but donors' levels deeper than 0.1 eV were 0.4 eV from measured ones on average, and anion vacancies' 0.6 eV, and localised holes were up to 0.8 eV too deep; formation energies were 0.5 eV off for Schottky and Frenkel pairs, nearly all in halides, and a like calculation of neutral oxygen vacancies was 0.8 eV off. All those tests but the oxygen vacancies' had VASP's energies for the supercells, and not our DFT code's. The cells weren't relaxed again in our DFT code, which would usually change the energies only slightly. A capture's relaxation and emission peak are more sensitive to that."}, "notes": ["Charges from +1 to −1 were calculated, in a supercell of 96 atoms whose images lie 10.4 Å apart. There, at one mean-value k-point, away from Γ, VASP relaxed eleven defect structures with PBEsol, and then, with r²SCAN, the best at each charge that the defect held. A relaxation stops, often at its first step in the second functional, once it is predicted to gain under 4 meV more in the first or 8 meV in the second, and that gain is counted. One that runs out of steps may have up to 50 meV left. The size correction (after Kumagai and Oba) uses a static permittivity of 6 to 26 by axis. Of two sites it is on the one that is lowest at a charge of −1, by 0.28 eV in PBEsol. Its other charges were started only there, and on another site its levels may differ.", "This Mg has no valence electron left to give once the defect's charge is −1, so at +1 the further holes are on the host's atoms. Only the nearest neighbours are listed, so longer bonds may be left out. HSE06 often makes so wide a gap too narrow, by a few tenths of an eV or, in the widest, by over 2 eV, so levels may lie further from one edge or both than is given, and one just inside the true gap may be missed. The edges' error also passes into the formation energies of charged states, and of those with a shallow or localised carrier.", "The remaining notes are on the crystal's structure and ground state.", "The gap in r²SCAN is typically 20 to 30% too narrow, by our tests."], "caution": "Some of these results are doubtful; see the notes after them.", "values": {"host_band_gap_eV": 4.5, "stable_charges": [1, 0, -1], "transition_levels": [{"charges": "+1/0", "above_valence_band_eV": null, "below_conduction_band_eV": null}, {"charges": "0/-1", "above_valence_band_eV": 1.73, "below_conduction_band_eV": 2.78, "kind": "hole localised at the defect"}], "formation_energy_with_fermi_level_at_valence_band_top_eV": {"+1": null, "0": 2.05, "-1": 3.78}, "formation_energy_with_fermi_level_in_mid_gap_eV": 1.53, "growth_for_these_energies": {"favours_the_defect": "most", "chemical_potentials_from_elements_at_0_K_eV": {"Mg": -5.21, "Ga": -3.57}, "in_equilibrium_with": ["the phases into which the crystal would decompose, in its place", "O₂ gas at 1000 K and 1 bar", "solid Ga₂O₃ from the Materials Project", "solid MgGa₂O₄ from OQMD"]}, "opposite_growth": {"chemical_potentials_from_elements_at_0_K_eV": {"Mg": -2.96, "Ga": -0.18}, "in_equilibrium_with": ["the phases into which the crystal would decompose, in its place", "solid Ga₂O₃ from the Materials Project", "solid MgGa₂O₄ from OQMD", "solid GaO from our own calculations"], "adds_to_formation_energy_eV": 1.13}, "unpaired_electrons": {"+1": null, "0": 1, "-1": 0}, "capture_of_a_carrier": {"charge_before": 0, "captures": "electron", "zero_phonon_line_eV": 2.78, "relaxation_energy_eV": 1.19, "mean_phonon_energy_meV": 58, "huang_rhys_factor": 20.6, "classical_barrier_to_nonradiative_capture_eV": 0.53, "emission_peak_if_radiative_eV": 1.59, "emission_width_at_300_K_eV": 0.69}}, "structure": {"cell": {"a": 12.581, "b": 8.856, "c": 5.471, "beta": 104.97}, "sites": [["Mg", "4e", 0, 0.2194, 0.25], ["Ga", "8f", 0.1212, 0.4359, 0.7133], ["Ga", "8f", 0.1465, 0.0836, 0.8319], ["O", "4e", 0, 0.4541, 0.25], ["O", "8f", 0.1014, 0.2414, 0.6141], ["O", "8f", 0.1053, 0.0849, 0.1302], ["O", "8f", 0.1994, 0.4364, 0.0553]], "relaxed_in": "r²SCAN", "starting_structure": "a guess, made by putting other elements into another crystal's structure, and relaxing or resizing it with learned potentials"}, "ground_state": {"method": "r²SCAN", "program": "our DFT code", "energy_above_hull_meV_per_atom": 41, "magnetic_order": "none"}, "notes_on_the_results": {"notes": ["Aligned by the mean electrostatic potential, HSE06's valence-band top lies 0.81 eV below r²SCAN's, and its conduction-band bottom 0.37 eV above r²SCAN's, whose gap is 3.33 eV with the supercell's settings. Unless it is said below, a deep level stays put while those edges move, so its depth changes by that edge's shift.", "The formation energies and levels are from single points in our DFT code with r²SCAN, at the same k-point, on the structures that VASP relaxed: the perfect cell's and the defect's at charges of +1, 0 and −1, and also as the trapped hole distorts it. The elements' energies are our DFT code's too, as the chemical potentials are. The structures, the spins, the orbitals that decide which states count and the relaxation that follows a capture are VASP's. So are r²SCAN's own gap and band edges above, and the energy by which the perfect crystal traps a carrier, which therefore compares only roughly with the energies here.", "The level (+1/0) isn't settled, since if the localised hole comes out too deep, it comes out too near the valence band. At the level (0/−1) the hole is localised on a single O (one with 1 Ga and 2 Mg neighbours). Its energy is taken from the orbital that it empties, in the distorted cell with that orbital filled, since r²SCAN would spread it out, and moves with the valence-band top from r²SCAN to HSE06.", "At a charge of −1, it has 4 O at 1.88 to 1.96 Å, where Ga had 4 O at 1.80 to 1.88 Å. At a charge of +1, it has 4 O at 1.87 to 2.01 Å, where Ga had 4 O at 1.80 to 1.88 Å (of which 1 O is now 2.31 Å away), and lies 0.5 Å off the site, and one O atom has moved 1.3 Å off its site, and two O have formed a bond of 1.51 Å. At a charge of 0 the defect has the localised hole. 86% of its orbital is on one O. The O's bond to Ga, of 1.79 Å, lengthens by 0.11 Å, and its 2 bonds to Mg, of 1.88 to 2.00 Å, lengthen by between 0.11 and 0.18 Å.", "These energies put the crystal 41 meV per atom above its competing phases of other formulas, so it is taken as level with them, which narrows the chemical potentials' range or fixes them.", "At a charge of 0 the defect can capture an electron from the conduction-band bottom, which frees 2.78 eV. The atoms then move, by 4.5 amu^½ Å in mass-weighted distance, and give 1.19 eV to phonons, so the emission peaks at 1.59 eV. Of that relaxation, 0.40 eV is the correction for the cell's size, mostly for the ions' polarisation beyond it. The motion and its forces are only those within the cell. By the forces that set off that motion, the phonons' mean energy is 58 meV, and so the Huang–Rhys factor is 21. That makes the band 0.62 eV wide at half its height in the cold, and 0.69 eV at 300 K. The two states' parabolas cross 0.53 eV up, which is the classical barrier to capture without light. Any error in HSE06's gap passes into these energies. Stiff modes rule the phonons' mean energy, so the Huang–Rhys factor is a lower bound. In our tests in GaN, this method's emission peaks were 0.15 to 0.9 eV too low.", "By this method a hole also traps itself in the perfect crystal, by 0.90 eV, so no more than the rest of its depth binds it to the defect.", "O₂ is taken as no richer than at 1000 K and 1 bar, and all else is at 0 K. With the Fermi level less than 0.72 eV below the conduction-band bottom its energy is below zero, so it would form until it had pushed the Fermi level back.", "With two or more holes, this defect may have a lower structure than the search found, since two O atoms can then bond, and not every pair was tried. So the values that this is likeliest to change aren't given, and the others are for the structures that were found."]}, "run_times": {"this_property": ["Our DFT code, r²SCAN single point (24 atoms, 36 k-points): 10 s on 4 vCPUs (Intel Xeon).", "Our DFT code, HSE06 single point with band energies (24 atoms, 30 k-points, bands at 2 k-points): 93 s on 16 vCPUs (Intel Xeon).", "Our DFT code, r²SCAN single point with band energies (24 atoms, 64 k-points, bands at 4 k-points): 21 s on 4 vCPUs (Intel Xeon).", "Our DFT code, r²SCAN DFPT Γ-point phonons, permittivity and Born charges with their ground state (24 atoms, 36 k-points, further k-points of its own for the field's response): 65 s on 16 vCPUs (AMD EPYC).", "pydefect, finite-size charge corrections, 18 runs: 2 to 6 s each on 4 vCPUs, summing to 68 s.", "Our DFT code, r²SCAN single point, 5 runs (96 atoms, 1 k-point): from 35 s (charged cell) to 2.3 min (spin-polarised) on 4 vCPUs (Intel Xeon), summing to 5.0 min.", "Our DFT code, r²SCAN single point with band energies (24 atoms, 64 k-points, bands at 14 k-points): 30 s on 4 vCPUs (Intel Xeon).", "Its runs, timed or not, include those on the perfect crystal, and any on an element, but not those behind its hull of competing phases."]}}